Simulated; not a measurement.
{"formula": "CaLaAl3O7", "space_group": "P2_1", "property": "large polarons", "method": {"name": "r²SCAN, by Fröhlich's model and Feynman's solution of it, from the band masses, the Born charges and the vibrations at Γ", "program": "dft", "known_error": "In our tests on six simple semiconductors and halides, the electrons' coupling lay within 20% of the value that follows from measurements in five (listed by Devreese, arXiv:cond-mat/0004497) and was half of it in CuCl (whose measured phonon we took from memory), and holes, edges of d or f bands and compounds of Pb, Bi or Po weren't tested."}, "notes": ["Masses are in electron masses, at the polar phonons' energy from each band edge, and α is the Fröhlich coupling. The model leaves out short-range forces, which can trap a carrier whatever its α.", "Here k is in the reciprocal vectors of the cell that is given.", "The remaining notes are on the crystal's structure and ground state.", "The gap in r²SCAN is typically 20 to 30% too narrow, by our tests."], "caution": "Some of these results are doubtful; see the notes after them.", "values": {"electron_frohlich_coupling": 2.78, "electron_polaron_binding_meV": 166, "electron_polaron_mass_m_e": 0.96, "hole_frohlich_coupling": 10.2, "hole_polaron_binding_meV": null, "hole_polaron_mass_m_e": null, "mean_longitudinal_polar_phonon_meV": 57}, "structure": {"cell": {"a": 5.158, "b": 7.807, "c": 7.796, "beta": 90.33}, "sites": [["Ca", "2a", 0.0209, 0, 0.4196], ["La", "2a", 0.0043, 0.6762, 0.0959], ["Al", "2a", 0.4636, 0.194, 0.5991], ["Al", "2a", 0.4579, 0.4813, 0.8853], ["Al", "2a", 0.5007, 0.8364, 0.757], ["O", "2a", 0.2064, 0.9734, 0.1057], ["O", "2a", 0.2004, 0.6922, 0.3877], ["O", "2a", 0.3109, 1.0043, 0.6728], ["O", "2a", 0.298, 0.4148, 0.0762], ["O", "2a", 0.3174, 0.233, 0.4002], ["O", "2a", 0.3061, 0.6799, 0.8534], ["O", "2a", 0.3183, 0.3487, 0.7311]], "relaxed_in": "r²SCAN", "starting_structure": "a calculated one from the Materials Project"}, "ground_state": {"method": "r²SCAN", "program": "dft", "energy_above_hull_meV_per_atom": 10, "magnetic_order": "none"}, "notes_on_the_results": {"notes": ["ε∞ is 3.13 and ε₀ is 11.8, and 1/ε∞ − 1/ε₀, as a mean over directions, is 0.233. The longitudinal polar modes that screen most lie between 25 and 114 meV. One mean stands for them only roughly.", "Electrons, at Γ: the conductivity mass is 0.54, and α uses ⟨√m⟩² = 0.54. Summed over the polar modes, α is 2.78, and with a mean phonon of 57 meV the length √(ħ/2mω) is 11.1 Å. The polaron is bound by 166 meV, and its mass is 0.96.", "Holes, at the zone-boundary point k = (0.5, 0, −0.5): the conductivity mass is 6.1, and α uses ⟨√m⟩² = 7.2. Summed over the polar modes, α is 10.19, and with a mean phonon of 57 meV the length √(ħ/2mω) is 3.0 Å. The polaron is bound by 795 meV, and its mass is 2000. With the band's anisotropy, the coupling is taken to add to the polaron's mass as α = 12.39 would in a round band. By direction and band, the masses run from about 3.0 to 23 or more, so one mass stands for them only roughly. The polaron's binding and mass count as no value, since so strongly coupled a carrier may well trap itself and hop, which a large polaron's model doesn't describe."]}, "run_times": {"this_property": ["r²SCAN DFPT Γ-point phonons, permittivity and Born charges with their ground state (24 atoms, 36 k-points, further k-points of its own for the field's response): 44 s on 16 vCPUs (AMD EPYC).", "r²SCAN single point with band energies, 2 runs (24 atoms, 36 k-points, bands at 105 k-points): 23 to 24 s each on 16 vCPUs (AMD EPYC).", "Together these used 24 vCPU-minutes."]}}